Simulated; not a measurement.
{"formula": "Rb2Ce2NpS6", "space_group": "C2/m", "property": "relaxed structure and formation energy", "method": {"name": "r²SCAN+rVV10", "program": "dft", "known_error": "On compounds of Pa to Cm in our tests, with or without rVV10, it missed over 50 measured formation enthalpies by 0.07 to 0.08 eV per atom and 147 volumes by 2.2% on average."}, "notes": ["A learned potential took the relaxation's first steps, and DFT finished it. No distortion of lower symmetry was looked for, except any that an order of spins or orbitals brings, so the crystal may be unstable against one.", "The values with spin–orbit coupling rest on a further run, with no atom moved and the spins started along c. All the others leave it out. With Pa to Cm we haven't tested the coupling's effect on the formation energy against measurement, and it can differ much between functionals and between programs.", "The hull is built from a list of measured and predicted phases of these elements, in the same method. Most of those were relaxed by a learned potential and then loosely by DFT, which in a few left the potential's cell as it was.", "In our tests the cohesive energies of Th to Cm missed by up to 1 eV per atom.", "A label such as S1 counts that element's sites, in the structure's order.", "The formation energy is relative to bcc Rb, fcc Ce, α-Np and orthorhombic S₈.", "Our list of phases has no other structure of this formula, so none was compared.", "r²SCAN leaves the 4f electron of trivalent Ce at the Fermi level, which can make an insulator a metal. A partly filled 4f shell has several states in r²SCAN, and a calculation can end in one that is up to 0.1 eV per atom above the lowest.", "A partly filled 5f shell has several states in r²SCAN, and a calculation can end in one that is up to 0.1 eV per atom above the lowest, with another gap and another ranking of the magnetic orders.", "The moments on neptunium are the spins alone, without the orbital moment, which opposes the spin and is usually as large or larger. The real moments on neptunium, and their order, may be quite different, or they may vanish.", "Neptunium has no stable isotope, so this crystal is radioactive.", "r²SCAN+rVV10 can choose the wrong magnetic order, or give one to a crystal that really has none.", "The moment on Ce is the spin alone, without the orbital moment, which opposes the spin and is usually larger."], "caution": "Some of these results are doubtful; see the notes after them.", "structure": {"cell": {"a": 7.214, "b": 12.405, "c": 8.067, "beta": 107.55}, "sites": [["Rb", "4g", 0, 0.1704, 0], ["Ce", "4h", 0, 0.3343, 0.5], ["Np", "2c", 0, 0, 0.5], ["S", "4i", 0.2517, 0, 0.309], ["S", "8j", 0.2234, 0.1612, 0.6903]], "relaxed_in": "r²SCAN+rVV10", "before_relaxation": {"source": "a calculated one from the Alexandria database", "space_group": "C2/m", "cell": {"a": 7.185, "b": 12.397, "c": 8.168, "beta": 107.06}, "sites": [["Rb", "4g", 0, 0.1681, 0], ["Ce", "4h", 0, 0.3342, 0.5], ["Np", "2c", 0, 0, 0.5], ["S", "4i", 0.262, 0, 0.314], ["S", "8j", 0.2246, 0.1653, 0.6855]]}}, "values": {"formation_energy_eV_per_atom": -2.037, "energy_above_hull_meV_per_atom": 28, "cohesive_energy_eV_per_atom": 5.1, "band_gap_eV": 0.15, "gap_is_direct": false, "least_direct_gap_eV": 0.17, "density_g_per_cm3": 4.25, "volume_Å3_per_atom": 31.29, "magnetic_order": "ferromagnetic", "kind_of_order_is_decided_in_this_method": false, "net_moment_μB_per_formula_unit": 5.0, "formation_energy_with_spin_orbit_eV_per_atom": -2.034, "band_gap_with_spin_orbit_eV": 0.1, "dimensions_of_bonding": 3, "is_polar": false, "nearest_neighbours_Å": {"Np–S": 2.71, "Ce–S": 2.84, "Rb–S": 3.35}, "neighbours": {"Rb": "6 S (2 at 3.35, 2 at 3.36 and 2 at 3.40 Å) [RbS₆ octahedron, angles 73 to 105°]", "Ce": "6 S (2 at 2.84, 2 at 2.85 and 2 at 2.86 Å) [CeS₆ octahedron, angles 81 to 97°]", "Np": "6 S (2 at 2.71 and 4 at 2.73 Å) [NpS₆ octahedron, angles 86 to 94°]", "S1": "1 Np at 2.71 Å, 2 Ce at 2.85 Å and 2 Rb at 3.35 Å", "S2": "1 Np at 2.73 Å, 2 Ce at 2.84 and 2.86 Å and 2 Rb at 3.36 and 3.40 Å"}, "lowest_mixture_of_other_formulas": [{"formula": "RbCeS2", "space_group": "R-3m", "share_of_atoms": 0.364, "formation_energy_eV_per_atom": -2.128, "structure_is_from": "the Materials Project"}, {"formula": "Ce2NpS5", "space_group": "Pnma", "share_of_atoms": 0.364, "formation_energy_eV_per_atom": -2.255, "structure_is_by_analogy": true}, {"formula": "Rb2NpS3", "space_group": "C2/m", "share_of_atoms": 0.273, "formation_energy_eV_per_atom": -1.73, "structure_is_from": "Alexandria"}], "energy_above_that_mixture_meV_per_atom": 28}, "notes_on_the_results": {"notes": ["Through its 6 S, Ce shares edges with 3 Ce and 3 Np. Through its 6 S, Np shares edges with 6 Ce. That count leaves out Rb.", "The magnetic order is undecided, since the lowest states are too close to rank with confidence.", "The magnetic order is in doubt, since the runs that ranked the orders may have filled the orbitals differently.", "The band gap is indirect, from Γ to the zone-boundary point k = (0.5, 0.5, −0.5). Both edges of the gap belong to the majority spin. The least direct gap within one spin lies at a point near k = (0, 0.33, 0). r²SCAN puts the filled 5f levels of neptunium too high and the empty ones too low, so the real gap may be much wider than r²SCAN's. Here k is in the reciprocal axes of the conventional cell.", "Spin–orbit coupling changes the gap by at most a third, and on average narrows the direct gaps by under a third of the least one, so the bands are taken not to be inverted by it."]}, "run_times": {"relaxation_and_ground_state": ["The learned potential PET-OMat, first guess at the structure, which DFT may not use (11 atoms): 13 s on 4 vCPUs (AMD EPYC).", "r²SCAN+rVV10 single point (11 atoms, 30 k-points, spin-polarised): 4.2 min on 4 vCPUs (Intel Xeon).", "r²SCAN+rVV10 single point, 19 runs (spin-polarised): from 35 s (11 atoms, 63 k-points, light settings) to 17 min (22 atoms, 54 k-points) on 16 vCPUs (Intel Xeon), summing to 75 min.", "r²SCAN+rVV10 single point (22 atoms, 147 k-points, spin-polarised): 27 min on 32 vCPUs (Intel Xeon).", "r²SCAN+rVV10 relaxation, with its SCF unconverged, 3 runs (spin-polarised): from 1.7 min (11 atoms, 63 k-points) to 6.0 min (11 atoms, 108 k-points, 2 steps) on 16 vCPUs (Intel Xeon), summing to 10 min.", "r²SCAN+rVV10 relaxation, 4 runs (spin-polarised): from 3.8 min (11 atoms, 108 k-points, 4 steps) to 33 min (11 atoms, 108 k-points, 7 steps) on 16 vCPUs (Intel Xeon), summing to 57 min.", "r²SCAN+rVV10 relaxation (22 atoms, 32 k-points, spin-polarised, 2 steps): 4.3 min on 32 vCPUs (Intel Xeon).", "r²SCAN+rVV10 single point, with its SCF unconverged (22 atoms, 32 k-points, spin-polarised, light settings): 3.5 min on 16 vCPUs (Intel Xeon).", "r²SCAN+rVV10 single point with band energies, 3 runs (11 atoms, spin-polarised): from 69 s (32 k-points, bands at 15 k-points) to 2.1 min (108 k-points, bands at 137 k-points) on 16 vCPUs (Intel Xeon), summing to 4.8 min.", "r²SCAN+rVV10+SOC single point with band energies, 2 runs (11 atoms, 32 k-points): 5.2 min (bands at 15 k-points) and 15 min (with a search for the band edges over many further k-points) on 16 vCPUs (Intel Xeon).", "Together these used 63 vCPU-hours."]}}